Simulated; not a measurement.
{"formula": "Bi7O5F11", "space_group": "C2", "property": "relaxed structure and ground state", "method": {"name": "vdW-DF3-opt2", "program": "VASP 6.6.1", "in_general": "The crystal is relaxed with density functional theory in VASP, a plane-wave PAW code, using vdW-DF3-opt2, a nonlocal van der Waals functional, with spin. DFT starts from a learned potential's guess (PET-MAD or PET-OMat) where that lies near the starting structure, and from the starting structure too where the guess goes far. A few collinear magnetic orders are tried wherever a moment survives, and the relaxation keeps the starting symmetry unless such an order lowers it. All this is at 0 K, for perfectly ordered crystals, without zero-point energy, spin–orbit coupling or a Hubbard U. VASP gives the energies, forces and stresses, and our own optimiser moves the atoms and the cell, with the stress corrected for the finite cutoff.", "caveats": ["Spin–orbit coupling, which is left out, may narrow this gap. In our tests on 266 insulators with bismuth, pooled over methods from PBE and r²SCAN to hybrids and G₀W₀, it took 0.45 eV off the gap in the median, and up to 1.7."]}, "values": {"volume_Å3_per_atom": 14.93, "density_g_per_cm3": 8.47, "formation_energy_eV_per_atom": -2.184, "band_gap_eV": 3.9, "least_direct_gap_eV": 3.93, "magnetic_order": "none"}, "structure": {"cell": {"a": 13.509, "b": 5.548, "c": 9.212, "beta": 95.83}, "sites": [["Bi", "2a", 0, 0, 0], ["Bi", "4c", 0.0699, 0.6025, 0.7118], ["Bi", "4c", 0.1263, 0.0214, 0.4212], ["Bi", "4c", 0.1934, 0.5901, 0.1395], ["O", "2b", 0, 0.8062, 0.5], ["O", "4c", 0.059, 0.8186, 0.2249], ["O", "4c", 0.108, 0.7268, 0.9482], ["F", "2b", 0, 0.3013, 0.5], ["F", "4c", 0.0588, 0.3254, 0.2182], ["F", "4c", 0.143, 0.9719, 0.6914], ["F", "4c", 0.1757, 0.2386, 0.9813], ["F", "4c", 0.1905, 0.6499, 0.4644], ["F", "4c", 0.2465, 0.9665, 0.2428]], "relaxed_in": "vdW-DF3-opt2", "starting_structure": "a measured one from the Crystallography Open Database", "before_relaxation": {"space_group": "C2", "cell": {"a": 13.524, "b": 5.529, "c": 9.189, "beta": 96.17}, "sites": [["Bi", "2a", 0, 0, 0], ["Bi", "4c", 0.0689, 0.6034, 0.7129], ["Bi", "4c", 0.1258, 0.0182, 0.4208], ["Bi", "4c", 0.1939, 0.5904, 0.1396], ["O", "2b", 0, 0.7394, 0.5], ["O", "4c", 0.076, 0.8084, 0.23], ["O", "4c", 0.101, 0.7234, 0.958], ["F", "2b", 0, 0.3204, 0.5], ["F", "4c", 0.053, 0.3134, 0.215], ["F", "4c", 0.141, 0.9934, 0.703], ["F", "4c", 0.181, 0.2354, 0.983], ["F", "4c", 0.195, 0.6744, 0.446], ["F", "4c", 0.245, 0.9864, 0.233]]}}, "measured": ["Measured at 293 K: a = 13.524 Å, b = 5.529 Å, c = 9.189 Å and β = 96.17° (European Journal of Solid State and Inorganic Chemistry 31, 943, 1994; COD 6000685). The relaxed volume is 0.6% larger. In the measured cell, the relaxed fractional coordinates put the farthest atom 0.38 Å from its measured place. One F atom's nearest neighbours in the measured crystal include O at 2.32 Å, and in the relaxed one those two lie 2.80 Å apart."], "notes_on_the_results": {"notes": ["Relaxed Bi₇O₅F₁₁: space group C2, 23 atoms in the primitive cell, 14.93 Å³ per atom, 8.47 g/cm³", "Neighbours: Bi1 has 4 O (2 at 2.19 and 2 at 2.37 Å) and 4 F (2 at 2.74 and 2 at 2.76 Å). Bi2 has 3 O (1 at 2.24, 1 at 2.29 and 1 at 2.37 Å) and 5 F at 2.29 to 2.94 Å [1 more F at 3.40 Å]. Bi3 has 2 O at 2.24 and 2.26 Å and 6 F at 2.26 to 2.69 Å. Bi4 has 2 O at 2.14 and 2.41 Å and 5 F at 2.33 to 2.65 Å [1 more F at 3.02 Å]. O1 and O2 have 4 Bi at 2.24 to 2.41 Å. O3 has 3 Bi (1 at 2.14, 1 at 2.19 and 1 at 2.29 Å). F1 and F2 have 4 Bi at 2.46 to 2.76 Å. F3 and F6 have 3 Bi at 2.29 to 2.65 Å. F4 has 3 Bi (1 at 2.33, 1 at 2.43 and 1 at 2.74 Å, the nearest two 122° apart). F5 has 4 Bi (1 at 2.26 and 3 at 2.69 to 3.02 Å). The shortest Bi–Bi distance is 3.60 Å.", "DFT ends in this structure both from the starting structure and from a learned potential's guess.", "Formation energy: −2.184 eV per atom, from rhombohedral Bi (space group R-3m), O₂ molecules and F₂ molecules.", "Magnetism: no moments survive from a start with parallel spins.", "Band gap (vdW-DF3-opt2): 3.90 eV, indirect, from the zone-boundary point k = (0.5, 0.5, −0.5) to the zone-boundary point k = (1, 0, 0). The least direct gap is 3.93 eV, at the zone-boundary point k = (0, 0, 0.5). Spin–orbit coupling, which is left out, may narrow this gap. In our tests on 266 insulators with bismuth, pooled over methods from PBE and r²SCAN to hybrids and G₀W₀, it took 0.45 eV off the gap in the median, and up to 1.7. Here k is in the reciprocal axes of the conventional cell."]}, "run_times": {"this_calculation": ["The learned potential PET-MAD, first guess at the structure, which DFT may not use (23 atoms): 12 s on 4 vCPUs (AMD EPYC).", "VASP, vdW-DF3-opt2 single point, 3 runs (23 atoms): from 1.7 min (16 k-points, spin-polarised, light settings) to 3.0 min (72 k-points) on 32 vCPUs, summing to 6.7 min.", "The learned potential PET-OMat, finite-difference Hessian to precondition DFT's relaxation, 2 runs (23 atoms): 13 to 14 s each on 4 vCPUs (AMD EPYC).", "VASP, vdW-DF3-opt2 relaxation, 2 runs (23 atoms): 3.6 min (16 k-points, 4 steps) and 7.4 min (12 k-points, 9 steps) on 32 vCPUs.", "VASP, vdW-DF3-opt2 single point with band energies (23 atoms, 30 k-points, bands at 129 k-points): 7.0 min on 32 vCPUs (Intel Xeon).", "Together these used 13 vCPU-hours."]}}